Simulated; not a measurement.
{"material": "amorphous SiO₂/largely crystalline HfO₂ with an oxide layer of 50% Ca and 50% Sc", "family": "dipole layers between amorphous silica and largely crystalline hafnia", "design": {"dopant": "Sc", "codopant": "Ca", "share": 50}, "added_cations_1e14_per_cm2": {"Ca": 3.63, "Sc": 3.63}, "method": "Learned potentials made this structure. NEP89 quenched the two films, and PET-MAD relaxed them, and then, with every mass set to 25 u, melted the middle of the stack at 5000 K, held it at 3200 K for 4.5 ps, cooled it to 1400 K in 9 ps and then to 100 K, and relaxed it. r²SCAN at 500 eV (PAW, Γ point, dipole correction) then relaxed it for up to 12 steps, towards 0.12 eV/Å. Atoms tagged 0 stayed where the potentials put them, and those tagged 2 moved as one body. The undoped stacks' and crystalline oxides' values were calculated beforehand in the DFT code, with the same PAW files. A threshold shift is the vacuum step of a blank, which is the same stack with a layer of HfO₂, less this stack's.", "check_against_measurements": "This method missed its check: for six elements, differences between mean shifts were 0.32 V off, where 0.25 was allowed and predicting no change gives 0.44. That supports a large change's direction, and not its size. The other quantities are unchecked. No measured shift was compared for Ca. Measured with Sc alone, in other stacks: −0.05 V for a whole film of its oxide, with fixed charge taken out (Adachi et al., ECS Transactions 11(4), 157, 2007).", "limits": "There is no silicon channel, gate metal or fixed charge, and the layer was put at the interface by hand. The potentials have no explicit long-range electrostatics. PET-MAD's energies favour large dipoles more than r²SCAN's do, so it probably exaggerates differences between layers. The slab's free faces can set its gap. The melt's height is fixed by an assumed volume for each oxide, which the added thickness mostly repeats.", "note": "This is one small glass. Its step scatters from glass to glass by 0.6 to 1.2 V, depending on the layer, so only the mean of many is a prediction. A state's shares are as the DFT code divides it among the atoms, and another division would give other shares.", "zero_of_the_shifts": "The blank only adds HfO₂ to HfO₂, which should shift nothing, yet its vacuum step lies 0.26 ± 0.05 V from that of the stack with no layer, for an unknown cause. So the zero of these shifts is unsure by about that much, and those from the blank were mostly more negative than the measured ones.", "threshold_shift_of_all_cells_V": {"mean": -0.496, "standard_error": 0.076, "cells": 128, "mean_from_the_stack_with_no_layer": -0.231}, "r2SCAN": {"vacuum_step_hafnia_less_silica_eV": -0.726, "slab_gap_eV": 3.76, "highest_filled_state_shares": {"Si": 0.0, "O": 0.93, "Hf": 0.05, "Sc": 0.0, "Ca": 0.01}, "lowest_empty_state_shares": {"Si": 0.0, "O": 0.35, "Hf": 0.32, "Sc": 0.32, "Ca": 0.01}, "threshold_shift_V": -0.235, "largest_force_left_eV_per_angstrom": 0.309, "dopants": {"Ca": {"effective_coordination_number": 5.08, "oxygen_bond_angstrom": 2.368, "share_of_its_oxygens_on_Si": 0.42, "share_of_its_oxygens_on_Hf": 0.58}, "Sc": {"effective_coordination_number": 4.69, "oxygen_bond_angstrom": 2.064, "share_of_its_oxygens_on_Si": 0.53, "share_of_its_oxygens_on_Hf": 0.53}}, "Si_O_Si_bridges": 42, "oxygens_on_one_Si": 12, "O_O_bonds": 0}, "structure_from_the_learned_potentials": {"cell_angstrom": [10.5, 10.5, 29.0], "elements": "Si O Si O O Si Si O Si O O O O Si O Si O O O O Si O Si O O Si Si Si O O O O Si O O Si O O O Si O O O Si O Si O O O O O O O Si Si O O O O O O O Si Si Si O Si O O Si O O Hf Hf Hf Hf Hf O O O Hf Hf O Hf Hf O O O O O O Hf O O O O O O Hf Hf O Hf O O O O O O Hf O O O Hf O Hf O Hf Hf O O O O O Hf O Hf O O O O O Hf Hf O Hf Hf O O O O O O O O Sc O Sc O O Sc Ca Ca O Sc O O O O O Ca Ca O", "tags": "111100101001000000000101111000010101001010100010101100110001111111110011222122222111221121121212111112121112121222121121221212121221122121112122111111111111111111", "positions_angstrom": [[6.858, 4.746, 9.219], [4.205, 5.25, 12.152], [9.755, 2.681, 12.878], [10.453, 2.594, 14.313], [0.617, 8.298, 5.919], [5.634, 7.336, 8.6], [3.295, 5.032, 13.587], [6.863, 6.361, 9.049], [6.449, 9.279, 14.207], [8.092, 10.269, 7.995], [0.619, 5.64, 6.055], [4.806, 7.978, 9.823], [3.835, 1.949, 5.429], [0.667, 4.243, 6.885], [4.625, 6.351, 7.774], [8.202, 0.136, 6.401], [4.425, 3.103, 7.67], [7.179, 9.641, 5.589], [0.771, 4.534, 8.483], [8.822, 2.155, 8.629], [4.677, 1.736, 8.508], [5.307, 4.411, 9.713], [8.435, 2.931, 7.262], [2.418, 9.047, 9.978], [7.025, 5.772, 12.631], [4.593, 4.042, 11.135], [2.792, 1.754, 10.826], [1.352, 7.004, 6.515], [7.817, 1.752, 6.278], [5.42, 7.312, 5.427], [9.778, 3.491, 6.562], [10.418, 9.82, 10.466], [3.579, 0.453, 6.072], [8.259, 3.319, 12.898], [2.006, 3.444, 6.452], [3.299, 7.735, 10.486], [9.753, 10.49, 5.92], [1.272, 7.04, 8.148], [3.663, 7.946, 12.028], [5.799, 8.831, 5.994], [2.868, 1.006, 12.223], [2.869, 7.014, 5.966], [3.104, 3.365, 10.927], [7.788, 0.97, 9.044], [6.238, 1.427, 8.832], [0.658, 9.84, 6.417], [7.777, 4.335, 10.49], [2.009, 0.063, 5.862], [0.37, 5.965, 10.714], [0.725, 9.852, 8.026], [7.99, 0.375, 10.539], [5.096, 10.051, 14.702], [3.978, 0.544, 7.65], [3.627, 3.347, 6.274], [0.447, 5.351, 12.256], [1.655, 1.152, 9.823], [5.976, 8.555, 7.586], [4.214, 4.76, 5.676], [7.401, 4.099, 7.786], [5.834, 3.361, 11.965], [8.963, 9.041, 12.402], [4.187, 1.383, 10.024], [7.245, 4.246, 12.063], [1.251, 5.902, 9.337], [9.252, 10.319, 11.482], [3.174, 3.613, 14.293], [1.201, 10.083, 9.56], [0.163, 3.761, 12.028], [4.566, 9.791, 5.511], [4.319, 6.324, 6.171], [9.762, 1.185, 12.235], [2.726, 6.29, 9.982], [6.79, 4.456, 22.041], [9.377, 2.702, 23.14], [4.127, 9.705, 23.132], [2.427, 0.859, 18.1], [9.379, 9.702, 23.137], [8.23, 0.956, 23.565], [5.381, 6.203, 21.556], [2.659, 6.205, 21.752], [1.543, 4.456, 22.043], [5.151, 6.013, 19.308], [6.536, 4.39, 19.907], [0.14, 2.645, 19.456], [9.376, 6.201, 23.139], [5.421, 4.458, 23.516], [6.592, 0.906, 19.93], [0.913, 4.494, 19.863], [0.17, 7.958, 23.506], [1.219, 9.777, 17.894], [0.761, 10.484, 15.156], [1.543, 7.956, 22.036], [0.924, 4.692, 15.993], [8.229, 4.456, 23.567], [9.232, 8.0, 19.742], [0.17, 4.451, 23.513], [6.264, 5.983, 17.693], [8.915, 1.379, 16.383], [0.538, 6.538, 15.461], [9.524, 10.018, 15.685], [4.137, 6.078, 14.468], [6.792, 7.95, 22.037], [8.809, 5.712, 18.619], [2.656, 2.708, 21.756], [3.569, 6.844, 18.546], [3.47, 1.592, 16.487], [6.105, 7.978, 19.716], [0.132, 2.698, 21.557], [5.307, 2.743, 19.444], [7.911, 6.201, 21.746], [3.845, 9.623, 17.78], [5.378, 2.714, 21.556], [6.794, 0.955, 22.038], [2.656, 9.706, 21.744], [10.349, 9.586, 19.436], [5.419, 0.957, 23.504], [8.033, 1.06, 18.141], [2.304, 8.023, 17.659], [8.23, 7.948, 23.565], [1.401, 1.0, 19.92], [7.906, 2.707, 21.751], [2.98, 7.959, 23.563], [9.058, 9.686, 17.705], [4.127, 2.707, 23.142], [1.349, 8.002, 19.858], [1.541, 0.955, 22.038], [9.012, 3.032, 18.376], [2.98, 0.954, 23.563], [4.139, 4.175, 18.79], [0.129, 9.706, 21.552], [5.421, 7.956, 23.508], [5.309, 9.846, 19.388], [7.588, 4.438, 17.735], [2.979, 4.459, 23.573], [4.128, 6.206, 23.142], [10.46, 6.359, 19.438], [5.379, 9.701, 21.549], [6.439, 10.154, 17.722], [8.507, 4.438, 16.048], [1.176, 2.439, 17.7], [0.136, 6.201, 21.559], [9.37, 0.89, 19.642], [0.17, 0.95, 23.511], [7.903, 9.703, 21.755], [10.008, 3.184, 16.168], [9.471, 7.881, 15.305], [8.461, 7.465, 13.503], [6.65, 7.704, 14.664], [9.968, 6.112, 13.324], [5.291, 6.954, 13.121], [4.593, 10.066, 11.707], [2.993, 4.012, 16.643], [6.454, 2.536, 17.777], [4.982, 0.32, 16.446], [0.552, 6.913, 17.564], [4.062, 1.107, 19.334], [1.827, 5.604, 13.102], [7.755, 10.096, 14.641], [6.177, 8.923, 12.637], [2.089, 1.535, 14.3], [7.778, 7.764, 17.954], [2.173, 7.545, 15.75]]}, "structure_after_r2SCAN": {"cell_angstrom": [10.5, 10.5, 29.0], "elements": "Si O Si O O Si Si O Si O O O O Si O Si O O O O Si O Si O O Si Si Si O O O O Si O O Si O O O Si O O O Si O Si O O O O O O O Si Si O O O O O O O Si Si Si O Si O O Si O O Hf Hf Hf Hf Hf O O O Hf Hf O Hf Hf O O O O O O Hf O O O O O O Hf Hf O Hf O O O O O O Hf O O O Hf O Hf O Hf Hf O O O O O Hf O Hf O O O O O Hf Hf O Hf Hf O O O O O O O O Sc O Sc O O Sc Ca Ca O Sc O O O O O Ca Ca O", "tags": "111100101001000000000101111000010101001010100010101100110001111111110011222122222111221121121212111112121112121222121121221212121221122121112122111111111111111111", "positions_angstrom": [[6.786, 4.745, 9.211], [3.951, 5.228, 12.137], [9.524, 2.759, 12.755], [10.156, 2.666, 14.203], [0.617, 8.298, 5.919], [5.634, 7.336, 8.6], [2.907, 4.987, 13.459], [6.863, 6.361, 9.049], [6.106, 9.257, 14.223], [8.092, 10.269, 7.995], [0.619, 5.64, 6.055], [4.783, 7.933, 9.833], [3.835, 1.949, 5.429], [0.667, 4.243, 6.885], [4.625, 6.351, 7.774], [8.202, 0.136, 6.401], [4.425, 3.103, 7.67], [7.179, 9.641, 5.589], [0.771, 4.534, 8.483], [8.822, 2.155, 8.629], [4.677, 1.736, 8.508], [5.206, 4.479, 9.694], [8.435, 2.931, 7.262], [2.421, 9.048, 9.974], [6.719, 5.729, 12.686], [4.412, 4.082, 11.074], [2.75, 1.742, 10.732], [1.352, 7.004, 6.515], [7.817, 1.752, 6.278], [5.42, 7.312, 5.427], [9.778, 3.491, 6.562], [10.437, 9.85, 10.452], [3.579, 0.453, 6.072], [7.985, 3.238, 12.849], [2.006, 3.444, 6.452], [3.274, 7.725, 10.499], [9.753, 10.49, 5.92], [1.272, 7.04, 8.148], [3.602, 7.93, 12.053], [5.799, 8.831, 5.994], [2.757, 0.965, 12.106], [2.869, 7.014, 5.966], [2.96, 3.365, 10.79], [7.788, 0.97, 9.044], [6.238, 1.427, 8.832], [0.658, 9.84, 6.417], [7.624, 4.342, 10.533], [2.009, 0.063, 5.862], [0.189, 6.072, 10.574], [0.725, 9.852, 8.026], [7.963, 0.39, 10.53], [4.742, 10.166, 14.181], [3.978, 0.544, 7.65], [3.627, 3.347, 6.274], [0.146, 5.454, 12.095], [1.657, 1.156, 9.686], [5.976, 8.555, 7.586], [4.214, 4.76, 5.676], [7.401, 4.099, 7.786], [5.599, 3.355, 11.926], [8.929, 9.155, 12.343], [4.192, 1.4, 10.023], [6.995, 4.236, 12.072], [1.208, 5.915, 9.317], [9.266, 10.396, 11.42], [2.677, 3.54, 14.045], [1.215, 10.08, 9.537], [-0.157, 3.876, 11.883], [4.566, 9.791, 5.511], [4.319, 6.324, 6.171], [9.777, 1.297, 12.086], [2.656, 6.284, 10.021], [5.891, 4.508, 21.719], [8.478, 2.755, 22.818], [3.228, 9.757, 22.81], [1.575, 0.856, 17.79], [8.481, 9.755, 22.815], [7.332, 1.008, 23.243], [4.482, 6.256, 21.235], [1.76, 6.257, 21.43], [0.644, 4.508, 21.722], [4.358, 6.035, 18.992], [5.686, 4.435, 19.606], [-0.679, 2.687, 19.14], [8.478, 6.254, 22.817], [4.522, 4.511, 23.194], [5.759, 0.944, 19.584], [0.016, 4.546, 19.559], [-0.728, 8.01, 23.184], [0.208, 9.833, 17.47], [0.34, 10.433, 14.84], [0.645, 8.008, 21.714], [0.332, 4.75, 15.773], [7.33, 4.508, 23.246], [8.346, 8.026, 19.453], [-0.729, 4.503, 23.192], [5.39, 5.953, 17.329], [8.476, 1.377, 16.168], [0.0, 6.574, 15.212], [9.188, 10.006, 15.624], [3.686, 5.93, 14.5], [5.894, 8.003, 21.716], [7.916, 5.791, 18.26], [1.758, 2.76, 21.434], [2.672, 6.778, 18.397], [2.733, 1.416, 16.166], [5.239, 8.031, 19.341], [-0.767, 2.75, 21.236], [4.516, 2.77, 19.108], [7.012, 6.254, 21.424], [2.923, 9.552, 17.607], [4.479, 2.766, 21.234], [5.895, 1.008, 21.716], [1.757, 9.759, 21.422], [9.401, 9.641, 19.139], [4.521, 1.009, 23.183], [7.234, 1.126, 17.732], [1.452, 8.006, 17.567], [7.332, 8.001, 23.243], [0.525, 0.986, 19.589], [7.007, 2.76, 21.429], [2.081, 8.012, 23.241], [8.083, 9.709, 17.483], [3.228, 2.759, 22.82], [0.456, 8.093, 19.532], [0.642, 1.008, 21.716], [8.255, 3.127, 18.011], [2.081, 1.006, 23.241], [3.341, 4.165, 18.443], [-0.77, 9.759, 21.23], [4.522, 8.008, 23.187], [4.475, 9.923, 19.069], [6.792, 4.474, 17.324], [2.081, 4.511, 23.251], [3.23, 6.258, 22.82], [9.533, 6.398, 19.126], [4.48, 9.754, 21.227], [5.468, 10.302, 17.298], [7.816, 4.468, 15.696], [0.464, 2.503, 17.426], [-0.763, 6.253, 21.237], [8.49, 0.988, 19.299], [-0.728, 1.003, 23.19], [7.004, 9.755, 21.434], [9.382, 3.279, 15.947], [8.952, 7.916, 15.072], [8.132, 7.648, 13.23], [5.915, 7.863, 15.05], [9.62, 6.231, 13.086], [5.0, 6.838, 13.314], [4.556, 10.059, 11.829], [2.367, 3.996, 16.354], [5.72, 2.64, 17.459], [3.972, -0.071, 16.02], [-0.264, 6.908, 17.282], [3.203, 1.149, 19.024], [1.512, 5.685, 12.944], [7.45, 10.049, 14.512], [6.201, 8.58, 12.708], [1.605, 1.486, 13.988], [6.87, 7.768, 17.424], [1.575, 7.611, 15.623]]}, "run_times": ["melt and quench of 2 cells with the learned potential PET-MAD, 64 runs (162 atoms): 2,606 to 8,072 s each on 4 vCPUs (AMD EPYC, Intel Xeon).", "r²SCAN relaxation, 128 runs (162 atoms): 84 to 991 s each on 16 vCPUs (AMD EPYC, Intel Xeon).", "HSE06 single point, 4 runs (162 atoms): 425 to 813 s each on 16 vCPUs (AMD EPYC, Intel Xeon)."]}